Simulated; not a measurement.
{"title": "Diffusion of C through MoP, as an interstitial", "series": ["C in conducting borides, oxides and phosphides, between the sites", "Light impurities in MoP, between the sites"], "method": "Plane-wave PAW DFT in VASP 6.6.1, in a neutral periodic cell of the ideal crystal, of fixed size, with no spin–orbit coupling. The supercells have no spin, though PBEsol tested the guest's main structures for a moment. The learned potentials PET-OMat-S 1.0 and PET-MAD-S 1.6 proposed structures and shaped the optimiser's steps, and give none of the values. r²SCAN relaxed them with quicker settings: a coarse 2×2×2 k-mesh, a smearing of 0.2 eV, a cutoff of 400 eV, and softer PAW datasets, some with fewer semicore shells. Those also gave the guest's force constants, by central differences with the host held still. Its final energies are single points at 500 eV, with the recommended or harder datasets, on a 5×5×5 mesh in the coarse mesh's density (Harris's energy), extrapolated from a smearing of 0.1 eV to none. For those each structure was given any symmetry that it had within 0.1 Å, and stretched to those datasets' lattice, which was relaxed at 800 eV. r²SCAN+rVV10, PBEsol and RPBE gave single points at those structures on the coarse mesh, stretched to each one's own lattice (for r²SCAN+rVV10 only to first order, by the pressure), and take r²SCAN's correction for the mesh and its force constants. Each relaxed its own gases and elements.", "search": "Between them the potentials found 20 forms and tried 69 paths. r²SCAN's runs on those that could matter numbered 21 for single points, 2 for relaxations and 4 for searches for saddles. Each new saddle that converged was followed down to its ends. Twenty random cases were searched again, harder and from another seed but with the same potentials. They gave no path that was over 0.02 eV (1%) lower. The guest may push out a host atom that stays near, but the crystal has no other defect. In a real film, grain boundaries are often much faster than the lattice.", "definitions": "A migration barrier is the highest saddle of the lowest path found on which the guest can travel without end in those directions, over its lowest form. Directions are on the conventional cell's three axes. The diffusivity is a lone interstitial's, from harmonic transition-state theory for each hop found, summed over the crystal's network of them. It counts only the guest's own vibrations, and leaves out the host's, tunnelling, recrossing, expansion, melting and changes of phase. The theory fails where a barrier is under a few kT, and an error of 0.1 eV is 0.75 decades at 400 °C. The activation energy and D₀ are those of the tangent to ln D against 1/kT. The permeability is the interstitials' steady flux times a film's thickness, with 1 bar of each named gas on one side and no guest on the other. It assumes a dilute solution, surfaces in equilibrium with the gases, and that no compound of the guest forms, so under a reactive gas it's only a coefficient, to be scaled down to the guest's real activity. A relaxation volume is the defect's swelling of the crystal at a fixed shape: the rise in the cell's pressure times its volume, over the bulk modulus for an even scaling of the perfect crystal. A free crystal's can differ much where the crystal is anisotropic or its atoms shift under pressure, and a small one even in sign. The strain energy is roughly what the even swelling would release, and hasn't been taken off.", "known_errors": "The main method was set against measurements of B, C, N or O in compounds: 1 of its activation energies was off by 8% (0.17 eV too high). That had too few cases for a verdict. Any other quantity here is unchecked. In tests, a still finer mesh moved barriers by up to 0.04 eV (3%) in eight cases, harder datasets at 600 eV by up to 0.01 eV (1%) in six, and a self-consistent density by as much in five. The fine mesh's own correction can be 0.2 eV (about 10%), so the path that the coarse one chose may not be quite the lowest. The cell's size wasn't tested. Relaxation volumes come from the coarse mesh, and were up to 12% off for five interstitials, and probably about 20% for copper's vacancy, though one doubtful test gave 50%. A hop that seemed to lie well under the highest had only one single point, which can miss its top.", "host": {"name": "MoP", "structure": "WC type", "space_group": "P-6m2 (187)", "r²SCAN lattice constants, Å": [3.237, 3.237, 3.184], "r²SCAN bulk modulus, under a uniform stretch with no relaxation, GPa": 233, "supercell": "128 sites, about 13 Å or more from their images", "formation energy, eV per atom": {"r²SCAN": -0.7, "r²SCAN+rVV10": -0.72, "PBEsol": -0.76, "RPBE": -0.63}, "r²SCAN mean Bader charges, e": {"Mo": 0.76, "P": -0.76}}, "traps": "In r²SCAN, the Mo vacancy binds this guest by 1.76 eV. In r²SCAN, the P vacancy binds this guest by 4.78 eV. With vacancies in equilibrium, r²SCAN has at most about 10^-12 of the guests as interstitials at 400 °C. So a measured diffusivity would be that much lower, unless the guest moves faster with vacancies, which wasn't calculated. Such traps lower the effective diffusivity, but not the steady permeation by interstitials.", "values": {"migration barrier within the (0 0 1) plane, eV": {"static": {"r²SCAN": 1.07, "r²SCAN+rVV10": 1.12, "PBEsol": 1.25, "RPBE": 1.07}, "with zero-point energies": {"r²SCAN": 1.07, "r²SCAN+rVV10": 1.12, "PBEsol": 1.25, "RPBE": 1.07}}, "migration barrier in all three dimensions, eV": {"static": {"r²SCAN": 1.8, "r²SCAN+rVV10": 1.84, "PBEsol": 1.95, "RPBE": 1.74}, "with zero-point energies": {"r²SCAN": 1.79, "r²SCAN+rVV10": 1.83, "PBEsol": 1.95, "RPBE": 1.74}}, "agreement": "r²SCAN, r²SCAN+rVV10, PBEsol and RPBE put the lowest static barrier from 1.07 to 1.25 eV, a spread of 17% of r²SCAN's value.", "diffusivity in the fastest direction": {"direction, in r²SCAN at 400 °C": "within the (0 0 1) plane", "log₁₀ D, with D in m²/s": {"100 °C": {"r²SCAN": -21.1, "r²SCAN+rVV10": -21.7, "PBEsol": -23.4, "RPBE": -21.1}, "400 °C": {"r²SCAN": -14.7, "r²SCAN+rVV10": -14.9, "PBEsol": -15.9, "RPBE": -14.6}, "800 °C": {"r²SCAN": -11.7, "r²SCAN+rVV10": -11.8, "PBEsol": -12.4, "RPBE": -11.6}}, "activation energy at 400 °C, eV": {"r²SCAN": 1.07, "r²SCAN+rVV10": 1.11, "PBEsol": 1.26, "RPBE": 1.07}, "log₁₀ D₀ at 400 °C, with D₀ in m²/s": {"r²SCAN": -6.7, "r²SCAN+rVV10": -6.6, "PBEsol": -6.4, "RPBE": -6.5}}, "diffusivity in the slowest direction": {"direction, in r²SCAN at 400 °C": "along [0 0 1]", "log₁₀ D, with D in m²/s": {"100 °C": {"r²SCAN": -30.2, "r²SCAN+rVV10": -30.7, "PBEsol": -32.2, "RPBE": -29.4}, "400 °C": {"r²SCAN": -19.3, "r²SCAN+rVV10": -19.6, "PBEsol": -20.4, "RPBE": -18.8}, "800 °C": {"r²SCAN": -14.3, "r²SCAN+rVV10": -14.4, "PBEsol": -14.9, "RPBE": -14.0}}, "activation energy at 400 °C, eV": {"r²SCAN": 1.8, "r²SCAN+rVV10": 1.84, "PBEsol": 1.96, "RPBE": 1.74}, "log₁₀ D₀ at 400 °C, with D₀ in m²/s": {"r²SCAN": -5.9, "r²SCAN+rVV10": -5.8, "PBEsol": -5.7, "RPBE": -5.8}}, "log₁₀ of the permeability in the fastest direction, in atoms m⁻¹ s⁻¹": {"under CH₄ and H₂": {"100 °C": {"r²SCAN": -52.9, "r²SCAN+rVV10": -52.0, "PBEsol": -53.2, "RPBE": -51.4}, "400 °C": {"r²SCAN": -17.0, "r²SCAN+rVV10": -16.6, "PBEsol": -17.2, "RPBE": -16.2}, "800 °C": {"r²SCAN": -0.2, "r²SCAN+rVV10": 0.1, "PBEsol": -0.3, "RPBE": 0.3}}}}, "the lowest form, in r²SCAN": {"form": "The guest lies 1.87 Å from the nearest site, which is one of Mo.", "guest's nearest atoms' distances, Å": {"Mo": [2.01, 2.01, 2.01], "P": [2.51, 2.51, 2.51, 2.51, 2.51, 2.51]}, "guest's Bader charge, e": -0.88, "guest's Bader volume, Å³": 8.4, "quanta of the guest's vibrations, meV": [47, 71, 71], "relaxation volume, Å³": 8.4, "strain energy of the fixed cell, eV": 0.03, "atoms around the guest (x y z from it, Å)": "Mo 0.00 2.01 0.00; Mo 1.74 -1.00 0.00; Mo -1.74 -1.00 0.00; P 0.00 -1.91 -1.63; P 0.00 -1.91 1.63; P 1.65 0.95 -1.63; P 1.65 0.95 1.63; P -1.65 0.95 -1.63; P -1.65 0.95 1.63"}, "the highest saddle for travel within the (0 0 1) plane, in r²SCAN": {"on a hop in which": "the guest moves 1.86 Å", "form": "The guest lies 1.62 Å from the nearest site, which is one of Mo.", "guest's nearest atoms' distances, Å": {"P": [1.87, 1.87], "Mo": [1.9, 1.9]}, "guest's Bader charge, e": -1.45, "guest's Bader volume, Å³": 9.4, "quanta of the guest's vibrations across the path, meV": [74, 117], "relaxation volume, Å³": 10.9, "strain energy of the fixed cell, eV": 0.05, "atoms around the guest (x y z from it, Å)": "P 0.71 0.41 1.68; P 0.71 0.41 -1.68; Mo 0.79 -1.73 0.00; Mo -1.10 1.55 0.00; Mo 2.34 1.35 0.00; Mo -2.45 -1.42 0.00; P -0.90 -2.45 1.63; P -0.90 -2.45 -1.63; P -2.57 0.45 1.63; P -2.57 0.45 -1.63"}, "the highest saddle for travel in all three dimensions, in r²SCAN": {"on a hop in which": "the guest moves 1.32 Å and an atom of P moves 1.01 Å", "form": "The guest lies 0.81 Å from the nearest site, which is one of P. Site with no atom of its own within 0.7 Å: P (0.8 Å from the guest). An atom of P (1.6 Å from the guest) lies off the sites, or shares one.", "guest's nearest atoms' distances, Å": {"P": [1.63], "Mo": [1.89]}, "guest's Bader charge, e": -1.53, "guest's Bader volume, Å³": 10.6, "quanta of the guest's vibrations across the path, meV": [30, 141], "relaxation volume, Å³": 10.9, "strain energy of the fixed cell, eV": 0.05, "atoms around the guest (x y z from it, Å)": "P -1.24 -0.71 -0.79; Mo 1.28 0.74 1.17; Mo 1.08 0.63 -2.04; Mo -0.54 -2.18 1.03; Mo -2.16 0.62 1.03; P -0.51 -0.30 2.66; P 2.75 -0.33 -0.52; P 1.09 2.55 -0.52; Mo -0.58 -2.39 -2.19; Mo -2.36 0.69 -2.19; P 1.09 -3.13 -0.52; P -2.16 2.51 -0.52"}, "path": {"about": "These hops can be repeated without end, with any steps between forms that differ by under 0.35 Å, which are taken to have no barrier and aren't listed. Energies here are r²SCAN's with the quicker settings, which can be 0.1 eV or more off, over form A, which is the lowest. A form with no energy wasn't fully relaxed in DFT, and its shape may be a learned potential's.", "forms": {"A": {"energy, eV": 0.0, "form": "The guest lies 1.87 Å from the nearest site, which is one of Mo.", "guest's nearest atoms' distances, Å": {"Mo": [2.01, 2.01, 2.01], "P": [2.51, 2.51, 2.51, 2.51, 2.51, 2.51]}}, "B": {"energy, eV": null, "form": "The guest lies 1.54 Å from the nearest site, which is one of P.", "guest's nearest atoms' distances, Å": {"P": [1.76, 1.78], "Mo": [2.06, 2.06, 2.07]}}}, "hops": [{"from": "A", "to": "B", "in which": "the guest moves 1.86 Å", "top, eV": 1.07}, {"from": "B", "to": "A", "in which": "the guest moves 1.86 Å", "top, eV": 1.07}]}, "run_times": ["a perfect crystal, relaxed in r²SCAN in VASP, 5 runs (1 to 4 atoms): 63 to 2,263 s each on 32 vCPUs (AMD EPYC, Intel Xeon).", "a perfect crystal, relaxed in PBEsol in VASP, 4 runs (1 to 4 atoms): 40 to 911 s each on 32 vCPUs (AMD EPYC).", "a perfect crystal, relaxed in RPBE in VASP, 4 runs (1 to 4 atoms): 35 to 3,740 s each on 32 vCPUs (AMD EPYC, Intel Xeon).", "a perfect crystal, relaxed in r²SCAN+rVV10 in VASP, 4 runs (1 to 4 atoms): 50 to 1,752 s each on 32 vCPUs (AMD EPYC).", "a reference gas, relaxed in r²SCAN in VASP, with its vibrations, 2 runs (2 to 5 atoms): 197 to 443 s each on 16 vCPUs (AMD EPYC).", "a reference gas, relaxed in PBEsol in VASP, with its vibrations, 2 runs (2 to 5 atoms): 195 to 223 s each on 16 vCPUs (AMD EPYC).", "a reference gas, relaxed in RPBE in VASP, with its vibrations, 2 runs (2 to 5 atoms): 90 to 269 s each on 16 vCPUs (AMD EPYC, Intel Xeon).", "a reference gas, relaxed in r²SCAN+rVV10 in VASP, with its vibrations, 2 runs (2 to 5 atoms): 550 to 2,214 s each on 16 vCPUs (AMD EPYC).", "single points in r²SCAN and r²SCAN+rVV10 in VASP, with Bader charges by critic2, and r²SCAN's levels on the fine mesh, 5 runs (128 to 129 atoms): 3,991 to 10,061 s each on 32 vCPUs (AMD EPYC, Intel Xeon).", "a PBEsol single point in VASP, on the coarse mesh, 5 runs (128 to 129 atoms): 669 to 1,343 s each on 16 vCPUs (AMD EPYC, Intel Xeon).", "a RPBE single point in VASP, on the coarse mesh, 5 runs (128 to 129 atoms): 804 to 1,904 s each on 16 vCPUs (AMD EPYC, Intel Xeon).", "a search for forms and paths with the learned potential PET-OMat-S 1.0, which only proposes structures (129 atoms): 1,269 s on 8 vCPUs (AMD EPYC).", "a search for forms and paths with the learned potential PET-MAD-S 1.6, which only proposes structures (129 atoms): 684 s on 8 vCPUs (AMD EPYC).", "the choice of the next runs, with any further paths from the learned potential PET-OMat-S 1.0, 6 runs: 2 to 30 s each on 4 vCPUs (AMD EPYC, Intel Xeon).", "a r²SCAN single point in VASP, to screen a proposed structure, 21 runs (129 atoms): 529 to 1,432 s each on 16 vCPUs (AMD EPYC, Intel Xeon).", "a r²SCAN relaxation in VASP, with the guest's force constants, 2 runs (129 atoms): 2,399 to 2,596 s each on 32 vCPUs (AMD EPYC).", "a r²SCAN search for a saddle in VASP, with the guest's force constants and a descent to its ends, 3 runs (129 atoms): 6,471 to 10,492 s each on 32 vCPUs (AMD EPYC).", "a r²SCAN search for a saddle in VASP, from an elastic band, with the guest's force constants and a descent to its ends (129 atoms): 12,635 s on 32 vCPUs (AMD EPYC).", "PBEsol single points in VASP, with and without spin, 2 runs (129 atoms): 1,853 to 2,154 s each on 16 vCPUs (AMD EPYC, Intel Xeon)."]}